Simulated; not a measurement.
{"formula": "SrCa6Mg6", "space_group": "Immm", "property": "plasma frequency and Fermi velocity", "method": {"name": "r²SCAN", "program": "The DFT code and BoltzTraP2 26.3.1", "known_error": "In our tests on 28 metals, its plasma frequencies missed the measured ones by 13% in the median and were mostly too high, most of all in the magnets Fe and FeSn, at 1.7 and 2.6 times the measured."}, "notes": ["BoltzTraP2 interpolated the bands from 12189 irreducible k-points. The sums over the Fermi surface are at 300 K, without spin–orbit coupling. The plasma frequency is Drude's, unscreened. All electrons are taken to have one mean free path λ, which isn't calculated. Correlations that make electrons heavier are left out."], "values": {"plasma_frequency_eV": 4.02, "rms_fermi_velocity_1e5_m_per_s": 4.98, "resistivity_times_mean_free_path_1e-16_ohm_m2": 16.3, "lowest_plasma_frequency_eV": 3.55, "highest_plasma_frequency_eV": 4.5, "resistivity_times_mean_free_path_along_best_axis_1e-16_ohm_m2": 13.2, "resistivity_times_mean_free_path_along_worst_axis_1e-16_ohm_m2": 20.6}, "structure": {"cell": {"a": 6.556, "b": 11.514, "c": 11.649}, "sites": [["Sr", "2a", 0, 0, 0], ["Ca", "4g", 0, 0.347, 0], ["Ca", "4h", 0, 0.3147, 0.5], ["Ca", "4i", 0, 0, 0.34], ["Mg", "4j", 0.5, 0, 0.2321], ["Mg", "8k", 0.25, 0.25, 0.25]], "relaxed_in": "r²SCAN", "starting_structure": "a calculated one from the Alexandria database"}, "ground_state": {"method": "r²SCAN", "program": "dft", "energy_above_hull_meV_per_atom": 54, "magnetic_order": "none"}, "notes_on_the_results": {"notes": ["The plasma frequency is 4.50 eV along a, 3.96 along b and 3.55 along c, with a root mean square of 4.02. On their own k-mesh, these sums have 0.84 states per eV and atom at the Fermi level.", "The resistivity times λ is 13.2 × 10⁻¹⁶ Ω m² along a, 16.6 along b and 20.6 along c, with a harmonic mean of 16.3."]}, "run_times": {"this_property": ["r²SCAN single point with band energies, 20 runs (13 atoms, 96 k-points): from 10 s (bands at 37 k-points) to 1.8 min (bands at 2,032 k-points) on 16 vCPUs (AMD EPYC), summing to 17 min.", "BoltzTraP2, band interpolation and Boltzmann transport, 5 runs (13 atoms, 11 bands): from 4 s (37 irreducible k-points) to 17 s (1,462 irreducible k-points) on 4 vCPUs (AMD EPYC), summing to 40 s.", "BoltzTraP2, band interpolation and Boltzmann transport, 2 runs (13 atoms, 11 bands): 65 s (4,508 irreducible k-points) and 8.9 min (12,189 irreducible k-points) on 32 vCPUs (AMD EPYC).", "Together these used 9.8 vCPU-hours."]}}